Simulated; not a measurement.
{"material": "Si₀.₈₇₅Ge₀.₁₂₅/Si₀.₉₃₇₅Sn₀.₀₆₂₅ on Si₀.₇₅Ge₀.₂₅(001)", "family": "junctions of silicon, germanium and tin", "design": {"substrate": "Si0.75Ge0.25", "face": "001", "first": "Si0.875Ge0.125", "second": "Si0.9375Sn0.0625"}, "junction": "Si₀.₈₇₅Ge₀.₁₂₅/Si₀.₉₃₇₅Sn₀.₀₆₂₅ on Si₀.₇₅Ge₀.₂₅(001)", "substrate": "Si0.75Ge0.25", "face": "001", "method": "VASP. Each layer is strained to the substrate's lattice and relaxed in r²SCAN+rVV10. Its band edges are HSE06's, plus the shift that spin–orbit coupling gives the valence edge in r²SCAN. A superlattice of the two, relaxed in r²SCAN, lines them up. An alloy's conduction edge is the centre of its lowest unfolded valley. Its valence edge comes from the centre of its cell's three top levels, split again by the standard three-band formula, with its parents' calculated splitting under this strain and the cell's own strength of spin–orbit coupling.", "check_against_measurements": {"summary": "Against 19 measured junctions on (001), the barrier for holes missed by 0.10 eV on average, which passed narrowly. Most were measured by only one laboratory each, 17 have pure silicon as one side, and only three differ in tin, by up to 10%. The four barriers for electrons all join silicon to alloys with at most 35% germanium, so those in germanium-rich or tin alloys are unchecked, as are junctions of germanium with its tin alloys, the (110) face and the gaps.", "properties": {"barrier for holes": {"bar": "met", "least_change_taken_as_resolved": "0.2 eV"}, "barrier for electrons": {"bar": "missed, with only four measured junctions against the six needed, though those were 0.05 eV off on average", "least_change_taken_as_resolved": "0.2 eV"}}}, "limits": "The atoms are at rest and the interfaces abrupt. Each layer is taken as coherent and uniform, whether or not it could be grown so. This method's gaps are mostly too small, by up to about 0.3 eV in cubic III–V compounds, 0.5 in cubic II–VI ones and 0.9 in ZnO, so it can close a narrow gap that is really open. Against the centre of the top levels in cells of 256 atoms, in r²SCAN without spin–orbit coupling, an alloy's valence edge was mostly within 0.04 eV, but up to 0.12 too low in alloys of very unlike anions, whose highest, partly localised level lay up to 0.18 above it. The small cell also mixes the valleys, so the conduction edge can lie 0.3 eV above the cell's lowest level, and is then uncertain by about 0.1.", "definition": "A barrier is the step in energy that a carrier meets in passing from the first layer into the second, as the mean of the superlattice's two interfaces. For electrons it is the second layer's conduction edge less the first's, and for holes the first layer's valence edge less the second's.", "barriers_eV": {"HSE06": {"electrons": 0.039, "holes": -0.04}, "HSE06 with spin–orbit coupling": {"electrons": 0.039, "holes": -0.068}}, "alignment_as_calculated": "of type II, with electrons in the first layer and holes in the second, whose edges lie 0.93 eV apart, though its smaller barrier is near enough to zero for the method's error to change the type", "first_layer": {"material": "Si0.875Ge0.125", "cell": "one special quasirandom structure of 32 atoms", "unstrained_a_by_Vegards_law_A": 5.459, "mean_strain_in_plane_percent": 0.49, "strain_along_growth_axis_percent": -0.5, "mean_tensile_stress_in_plane_GPa": 1.0, "mean_bond_lengths_A": {"Ge–Ge": 2.432, "Si–Ge": 2.392, "Si–Si": 2.36}, "band_gap_eV": {"HSE06": 1.011, "HSE06 with spin–orbit coupling": 0.997}, "HSE06_valleys_above_conduction_edge_eV": {"Δ": [0.09, 0.1, 0.0], "X": [0.19, 0.22, 0.1], "L": [0.96, 0.95, 0.96, 0.95], "Γ": [2.16]}, "splitting_of_top_two_valence_bands_from_its_parents_under_this_strain_eV": 0.05, "small_cells_own_highest_level_above_the_valence_edge_eV": 0.004, "structure_before_relaxing": {"cell_A": [[7.758, 0.0, 0.0], [0.0, 7.758, 0.0], [0.0, 0.0, 10.867]], "symbols": ["Si", "Si", "Si", "Si", "Si", "Si", "Si", "Si", "Si", "Si", "Si", "Si", "Si", "Si", "Si", "Si", "Si", "Si", "Si", "Ge", "Si", "Ge", "Si", "Ge", "Si", "Si", "Si", "Si", "Si", "Si", "Ge", "Si"], "positions_A": [[0.0, 0.0, 0.679], [1.94, 0.0, 2.038], [1.94, 1.94, 3.396], [0.0, 1.94, 4.755], [0.0, 0.0, 6.113], [1.94, 0.0, 7.471], [1.94, 1.94, 8.83], [0.0, 1.94, 10.188], [0.0, 3.879, 0.679], [1.94, 3.879, 2.038], [1.94, 5.819, 3.396], [0.0, 5.819, 4.755], [0.0, 3.879, 6.113], [1.94, 3.879, 7.471], [1.94, 5.819, 8.83], [0.0, 5.819, 10.188], [3.879, 0.0, 0.679], [5.819, 0.0, 2.038], [5.819, 1.94, 3.396], [3.879, 1.94, 4.755], [3.879, 0.0, 6.113], [5.819, 0.0, 7.471], [5.819, 1.94, 8.83], [3.879, 1.94, 10.188], [3.879, 3.879, 0.679], [5.819, 3.879, 2.038], [5.819, 5.819, 3.396], [3.879, 5.819, 4.755], [3.879, 3.879, 6.113], [5.819, 3.879, 7.471], [5.819, 5.819, 8.83], [3.879, 5.819, 10.188]]}, "structure_after_relaxing": {"cell_A": [[7.758, 0.0, 0.0], [0.0, 7.758, 0.0], [0.0, 0.0, 10.864]], "symbols": ["Si", "Si", "Si", "Si", "Si", "Si", "Si", "Si", "Si", "Si", "Si", "Si", "Si", "Si", "Si", "Si", "Si", "Si", "Si", "Ge", "Si", "Ge", "Si", "Ge", "Si", "Si", "Si", "Si", "Si", "Si", "Ge", "Si"], "positions_A": [[0.004, -0.0, 0.677], [1.932, -0.004, 2.042], [1.916, 1.943, 3.37], [0.007, 1.943, 4.741], [0.028, -0.001, 6.08], [1.932, -0.007, 7.469], [1.916, 1.94, 8.806], [0.004, 1.944, 10.187], [0.007, 3.88, 0.683], [1.932, 3.883, 2.042], [1.935, 5.815, 3.396], [0.004, 5.815, 4.748], [0.004, 3.879, 6.101], [1.933, 3.886, 7.47], [1.935, 5.818, 8.833], [0.028, 5.816, 10.209], [3.875, -0.02, 0.704], [5.826, -0.007, 2.037], [5.843, 1.939, 3.374], [3.872, 1.943, 4.742], [3.851, -0.021, 6.106], [5.826, 0.018, 7.447], [5.843, 1.964, 8.826], [3.876, 1.944, 10.189], [3.872, 3.9, 0.709], [5.826, 3.887, 2.037], [5.823, 5.819, 3.401], [3.875, 5.815, 4.75], [3.875, 3.898, 6.127], [5.826, 3.862, 7.45], [5.822, 5.793, 8.855], [3.851, 5.816, 10.212]]}}, "second_layer": {"material": "Si0.9375Sn0.0625", "cell": "one special quasirandom structure of 32 atoms", "unstrained_a_by_Vegards_law_A": 5.5, "mean_strain_in_plane_percent": -0.25, "strain_along_growth_axis_percent": 0.14, "mean_tensile_stress_in_plane_GPa": -0.4, "mean_bond_lengths_A": {"Si–Si": 2.36, "Si–Sn": 2.522}, "band_gap_eV": {"HSE06": 1.01, "HSE06 with spin–orbit coupling": 0.967}, "HSE06_valleys_above_conduction_edge_eV": {"Δ": [0.0, 0.0, 0.0], "X": [0.14, 0.1, 0.09], "L": [0.94, 0.95, 0.95, 0.94], "Γ": [1.99]}, "splitting_of_top_two_valence_bands_from_its_parents_under_this_strain_eV": 0.021, "small_cells_own_highest_level_above_the_valence_edge_eV": 0.034, "structure_before_relaxing": {"cell_A": [[7.758, 0.0, 0.0], [0.0, 7.758, 0.0], [0.0, 0.0, 11.026]], "symbols": ["Si", "Si", "Si", "Si", "Si", "Si", "Si", "Si", "Si", "Si", "Si", "Si", "Si", "Si", "Si", "Si", "Si", "Si", "Si", "Si", "Si", "Sn", "Si", "Si", "Si", "Si", "Si", "Si", "Si", "Si", "Si", "Sn"], "positions_A": [[0.0, 0.0, 0.689], [1.94, 0.0, 2.067], [1.94, 1.94, 3.446], [0.0, 1.94, 4.824], [0.0, 0.0, 6.202], [1.94, 0.0, 7.581], [1.94, 1.94, 8.959], [0.0, 1.94, 10.337], [0.0, 3.879, 0.689], [1.94, 3.879, 2.067], [1.94, 5.819, 3.446], [0.0, 5.819, 4.824], [0.0, 3.879, 6.202], [1.94, 3.879, 7.581], [1.94, 5.819, 8.959], [0.0, 5.819, 10.337], [3.879, 0.0, 0.689], [5.819, 0.0, 2.067], [5.819, 1.94, 3.446], [3.879, 1.94, 4.824], [3.879, 0.0, 6.202], [5.819, 0.0, 7.581], [5.819, 1.94, 8.959], [3.879, 1.94, 10.337], [3.879, 3.879, 0.689], [5.819, 3.879, 2.067], [5.819, 5.819, 3.446], [3.879, 5.819, 4.824], [3.879, 3.879, 6.202], [5.819, 3.879, 7.581], [5.819, 5.819, 8.959], [3.879, 5.819, 10.337]]}, "structure_after_relaxing": {"cell_A": [[7.758, 0.0, 0.0], [0.0, 7.758, 0.0], [0.0, 0.0, 11.015]], "symbols": ["Si", "Si", "Si", "Si", "Si", "Si", "Si", "Si", "Si", "Si", "Si", "Si", "Si", "Si", "Si", "Si", "Si", "Si", "Si", "Si", "Si", "Sn", "Si", "Si", "Si", "Si", "Si", "Si", "Si", "Si", "Si", "Sn"], "positions_A": [[0.001, 0.003, 0.687], [1.922, 0.02, 2.091], [1.92, 1.959, 3.442], [0.017, 1.956, 4.79], [0.11, 0.015, 6.069], [1.916, 0.022, 7.536], [1.934, 1.945, 8.95], [0.018, 1.959, 10.356], [0.024, 3.877, 0.714], [1.923, 3.862, 2.095], [1.939, 5.801, 3.417], [0.017, 5.798, 4.789], [0.002, 3.855, 6.17], [1.92, 3.862, 7.544], [1.826, 5.821, 8.843], [0.029, 5.799, 10.35], [3.88, 0.116, 0.786], [5.838, 0.02, 2.092], [5.837, 1.94, 3.468], [3.859, 1.957, 4.793], [3.763, -0.001, 6.098], [5.833, 0.02, 7.55], [5.817, 2.053, 9.057], [3.857, 1.963, 10.364], [3.864, 3.77, 0.816], [5.84, 3.862, 2.096], [5.817, 5.82, 3.442], [3.86, 5.8, 4.792], [3.877, 3.878, 6.198], [5.839, 3.85, 7.55], [5.942, 5.695, 8.95], [3.859, 5.805, 10.35]]}}, "superlattice_before_relaxing": {"cell_A": [[7.758, 0.0, 0.0], [0.0, 7.758, 0.0], [0.0, 0.0, 32.819]], "symbols": ["Si", "Si", "Si", "Si", "Si", "Si", "Si", "Si", "Si", "Si", "Si", "Si", "Si", "Si", "Si", "Si", "Si", "Si", "Si", "Ge", "Si", "Ge", "Si", "Ge", "Si", "Si", "Si", "Si", "Si", "Si", "Ge", "Si", "Si", "Si", "Si", "Si", "Si", "Si", "Si", "Si", "Si", "Si", "Si", "Ge", "Si", "Si", "Si", "Si", "Si", "Si", "Si", "Si", "Si", "Si", "Si", "Si", "Si", "Si", "Si", "Si", "Si", "Si", "Si", "Si", "Si", "Si", "Si", "Si", "Si", "Sn", "Si", "Si", "Si", "Si", "Si", "Si", "Si", "Si", "Si", "Sn", "Si", "Si", "Si", "Si", "Si", "Si", "Si", "Si", "Si", "Si", "Si", "Si", "Si", "Si", "Si", "Si"], "positions_A": [[0.004, 7.758, 0.677], [1.932, 7.755, 2.042], [1.916, 1.943, 3.37], [0.007, 1.943, 4.741], [0.028, 7.758, 6.08], [1.932, 7.752, 7.469], [1.916, 1.94, 8.806], [0.004, 1.944, 10.187], [0.007, 3.88, 0.683], [1.932, 3.883, 2.042], [1.935, 5.815, 3.396], [0.004, 5.815, 4.748], [0.004, 3.879, 6.101], [1.933, 3.886, 7.47], [1.935, 5.818, 8.833], [0.028, 5.816, 10.209], [3.875, 7.739, 0.704], [5.826, 7.751, 2.037], [5.843, 1.939, 3.374], [3.872, 1.943, 4.742], [3.851, 7.738, 6.106], [5.826, 0.018, 7.447], [5.843, 1.964, 8.826], [3.876, 1.944, 10.189], [3.872, 3.9, 0.709], [5.826, 3.887, 2.037], [5.823, 5.819, 3.401], [3.875, 5.815, 4.75], [3.875, 3.898, 6.127], [5.826, 3.862, 7.45], [5.822, 5.793, 8.855], [3.851, 5.816, 10.212], [0.004, 7.758, 11.541], [1.932, 7.755, 12.906], [1.916, 1.943, 14.233], [0.007, 1.943, 15.605], [0.007, 3.88, 11.547], [1.932, 3.883, 12.906], [1.935, 5.815, 14.26], [0.004, 5.815, 15.612], [3.875, 7.739, 11.568], [5.826, 7.751, 12.9], [5.843, 1.939, 14.238], [3.872, 1.943, 15.606], [3.872, 3.9, 11.573], [5.826, 3.887, 12.901], [5.823, 5.819, 14.265], [3.875, 5.815, 15.614], [0.001, 0.003, 16.983], [1.922, 0.02, 18.387], [1.92, 1.959, 19.738], [0.017, 1.956, 21.086], [0.11, 0.015, 22.364], [1.916, 0.022, 23.832], [1.934, 1.945, 25.246], [0.018, 1.959, 26.652], [0.024, 3.877, 17.01], [1.923, 3.862, 18.39], [1.939, 5.801, 19.712], [0.017, 5.798, 21.085], [0.002, 3.855, 22.466], [1.92, 3.862, 23.84], [1.826, 5.821, 25.138], [0.029, 5.799, 26.645], [3.88, 0.116, 17.082], [5.838, 0.02, 18.388], [5.837, 1.94, 19.764], [3.859, 1.957, 21.089], [3.763, 7.757, 22.394], [5.833, 0.02, 23.846], [5.817, 2.053, 25.353], [3.857, 1.963, 26.659], [3.864, 3.77, 17.112], [5.84, 3.862, 18.391], [5.817, 5.82, 19.738], [3.86, 5.8, 21.088], [3.877, 3.878, 22.493], [5.839, 3.85, 23.846], [5.942, 5.695, 25.246], [3.859, 5.805, 26.646], [0.001, 0.003, 27.998], [1.922, 0.02, 29.402], [1.92, 1.959, 30.753], [0.017, 1.956, 32.101], [0.024, 3.877, 28.025], [1.923, 3.862, 29.406], [1.939, 5.801, 30.728], [0.017, 5.798, 32.1], [3.88, 0.116, 28.097], [5.838, 0.02, 29.403], [5.837, 1.94, 30.779], [3.859, 1.957, 32.105], [3.864, 3.77, 28.127], [5.84, 3.862, 29.407], [5.817, 5.82, 30.753], [3.86, 5.8, 32.104]]}, "superlattice_after_relaxing": {"cell_A": [[7.758, 0.0, 0.0], [0.0, 7.758, 0.0], [0.0, 0.0, 32.819]], "symbols": ["Si", "Si", "Si", "Si", "Si", "Si", "Si", "Si", "Si", "Si", "Si", "Si", "Si", "Si", "Si", "Si", "Si", "Si", "Si", "Ge", "Si", "Ge", "Si", "Ge", "Si", "Si", "Si", "Si", "Si", "Si", "Ge", "Si", "Si", "Si", "Si", "Si", "Si", "Si", "Si", "Si", "Si", "Si", "Si", "Ge", "Si", "Si", "Si", "Si", "Si", "Si", "Si", "Si", "Si", "Si", "Si", "Si", "Si", "Si", "Si", "Si", "Si", "Si", "Si", "Si", "Si", "Si", "Si", "Si", "Si", "Sn", "Si", "Si", "Si", "Si", "Si", "Si", "Si", "Si", "Si", "Sn", "Si", "Si", "Si", "Si", "Si", "Si", "Si", "Si", "Si", "Si", "Si", "Si", "Si", "Si", "Si", "Si"], "positions_A": [[-0.006, 7.739, 0.677], [1.942, 7.747, 2.014], [1.917, 1.947, 3.335], [0.012, 1.945, 4.724], [0.031, 7.756, 6.068], [1.931, 7.752, 7.469], [1.915, 1.941, 8.811], [0.007, 1.945, 10.2], [-0.004, 3.9, 0.661], [1.942, 3.892, 1.998], [1.948, 5.812, 3.377], [0.007, 5.813, 4.728], [0.007, 3.88, 6.092], [1.932, 3.885, 7.47], [1.935, 5.817, 8.838], [0.031, 5.814, 10.224], [3.888, 7.757, 0.662], [5.818, 7.749, 2.03], [5.843, 1.942, 3.361], [3.868, 1.945, 4.727], [3.849, 7.74, 6.101], [5.828, 0.018, 7.446], [5.844, 1.964, 8.833], [3.874, 1.945, 10.202], [3.886, 3.882, 0.647], [5.819, 3.889, 2.018], [5.812, 5.816, 3.392], [3.874, 5.812, 4.75], [3.874, 3.896, 6.125], [5.828, 3.861, 7.449], [5.822, 5.791, 8.863], [3.848, 5.814, 10.227], [0.007, 7.76, 11.556], [1.93, 7.758, 12.933], [1.914, 1.935, 14.285], [-0.01, 1.933, 15.649], [0.011, 3.879, 11.57], [1.93, 3.88, 12.948], [1.93, 5.823, 14.298], [-0.008, 5.825, 15.654], [3.872, 7.739, 11.585], [5.827, 7.752, 12.912], [5.843, 1.934, 14.258], [3.888, 1.933, 15.647], [3.867, 3.899, 11.598], [5.827, 3.886, 12.923], [5.827, 5.825, 14.282], [3.886, 5.825, 15.634], [-0.005, -0.002, 17.02], [1.94, -0.01, 18.374], [1.953, 1.97, 19.676], [0.022, 1.962, 21.02], [0.112, 0.032, 22.34], [1.911, 0.028, 23.824], [1.934, 1.946, 25.246], [0.023, 1.964, 26.657], [-0.016, 3.88, 16.996], [1.941, 3.888, 18.316], [1.934, 5.785, 19.708], [0.021, 5.793, 21.091], [0.003, 3.84, 22.449], [1.916, 3.856, 23.834], [1.823, 5.821, 25.13], [0.035, 5.795, 26.649], [3.882, -0.032, 17.028], [5.816, -0.01, 18.386], [5.803, 1.941, 19.725], [3.854, 1.961, 21.082], [3.759, 7.759, 22.388], [5.836, 0.026, 23.84], [5.817, 2.057, 25.36], [3.852, 1.97, 26.666], [3.892, 3.911, 17.004], [5.815, 3.889, 18.378], [5.82, 5.816, 19.757], [3.854, 5.794, 21.089], [3.875, 3.875, 22.494], [5.842, 3.845, 23.842], [5.945, 5.692, 25.245], [3.854, 5.801, 26.651], [0.005, 0.004, 27.995], [1.92, 0.026, 29.407], [1.909, 1.927, 30.813], [-0.006, 1.933, 32.176], [0.037, 3.876, 28.044], [1.918, 3.857, 29.469], [1.942, 5.834, 30.762], [-0.006, 5.827, 32.105], [3.879, 0.122, 28.101], [5.844, 0.026, 29.398], [5.853, 1.938, 30.787], [3.888, 1.934, 32.118], [3.85, 3.767, 28.153], [5.844, 3.858, 29.408], [5.819, 5.824, 30.735], [3.888, 5.826, 32.11]]}, "run_times": ["r²SCAN+rVV10 relaxation of a strained layer in VASP, 2 runs (32 atoms): 806 to 1,002 s each on 16 vCPUs (AMD EPYC).", "r²SCAN and HSE06 levels of a strained layer in VASP, 2 runs (32 atoms): 395 to 477 s each on 16 vCPUs (AMD EPYC).", "r²SCAN levels of a strained layer, without and with spin–orbit coupling, in VASP, 2 runs (32 atoms): 188 to 299 s each on 16 vCPUs (AMD EPYC).", "r²SCAN relaxation of the superlattice in VASP (96 atoms): 617 s on 60 vCPUs (AMD EPYC)."]}